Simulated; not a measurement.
{"formula": "BaZrBr6", "space_group": "C2/m", "property": "band gap", "method": {"name": "HSE06, without phonons or spin–orbit coupling, but for the values that name the coupling", "program": "dft", "known_error": "In our tests on 150 semiconductors to which it gave 1 to 4 eV, HSE06 missed the measured gap by 0.3 eV on average, and was up to about 1 eV too narrow in ionic ones."}, "notes": ["HSE06's band edges were sought on its k-mesh, at points where the ground state's bands lie at or near their edges, and where its own levels pointed to a narrower gap. So a place that symmetry doesn't fix is usually taken from those bands, and is only rough.", "Coordinates of k are in the reciprocal axes of the conventional cell."], "values": {"band_gap_eV": 3.52, "gap_type": "indirect", "valence_top_at": "zone-boundary point k = (0, 0, 0.5)", "conduction_bottom_at": "zone-boundary point k = (0, 1, 0)", "least_direct_gap_eV": 3.74, "least_direct_gap_at": "near k = (0.36, 0, 0.42)", "band_gap_with_spin_orbit_eV": 3.49}, "structure": {"cell": {"a": 7.754, "b": 10.945, "c": 6.692, "beta": 104.73}, "sites": [["Ba", "2a", 0, 0, 0], ["Zr", "2d", 0, 0.5, 0.5], ["Br", "4i", 0.2266, 0, 0.6589], ["Br", "8j", 0.1569, 0.3304, 0.7631]], "relaxed_in": "r²SCAN+rVV10", "starting_structure": "a calculated one from the Alexandria database"}, "ground_state": {"method": "r²SCAN+rVV10", "program": "dft", "energy_above_hull_meV_per_atom": 53, "band_gap_eV": 2.79, "magnetic_order": "none"}, "notes_on_the_results": {"notes": ["The gap with spin–orbit coupling is HSE06's, less the 0.03 eV that the coupling takes from the gap in r²SCAN on this structure."]}, "run_times": {"this_property": ["HSE06 single point with band energies (8 atoms, 36 k-points, bands at 6 k-points): 9 s on 16 vCPUs (AMD EPYC).", "r²SCAN single point, 2 runs (8 atoms): 7 s (36 k-points) and 12 s (150 k-points) on 4 vCPUs (Intel Xeon).", "r²SCAN single point with band energies, 2 runs (8 atoms, 36 k-points): 10 s (bands at 22 k-points) and 16 s (bands at 66 k-points) on 4 vCPUs (Intel Xeon).", "r²SCAN+SOC single point with band energies (8 atoms, 36 k-points, with a search for the band edges over many further k-points): 10 s on 16 vCPUs (Intel Xeon).", "Together these used 8.1 vCPU-minutes.", "Of these, the runs added for a study of the band edges with spin–orbit coupling (methods run: r²SCAN, r²SCAN+SOC) used 5.7 vCPU-minutes.", "A calculation may also rest on runs that weren't added for it."]}}